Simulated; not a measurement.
{"formula": "ZnVP2O7", "space_group": "P-1", "property": "electric field gradients and quadrupole couplings", "method": {"name": "r²SCAN+U (U = 1 eV on V)", "program": "dft", "known_error": "In our tests on 74 crystals, none a known magnet or with a U, 83 quadrupole couplings lay typically 10% from the measured ones, but small ones can be far off, and in four salts with nearly degenerate d orbitals Fe's Mössbauer splittings were mostly 1.6 to 3 times too large."}, "notes": ["The gradients are for atoms at rest. Vzz is the tensor's principal value of largest size. A coupling is the size of eQVzz/h, for the isotope's tabulated quadrupole moment Q (Stone, IAEA, INDC(NDS)-0833, 2021). A site's number counts its element's sites in the structure's order.", "The gradients are those of the magnetic state, whose order, uneven filling of the orbitals or slight distortion can give a site a gradient or an asymmetry that the structure's symmetry forbids. Where it makes a site's atoms differ, the largest is given. An NQR line leaves out the hyperfine field of that order, which would split it.", "The remaining notes are on the crystal's structure and ground state.", "In our tests on oxides, the gap in r²SCAN with a U missed measured ones by 0.5 eV on average, and was about as often too wide as too narrow.", "r²SCAN+U can choose the wrong magnetic order, or give one to a crystal that really has none."], "caution": "Some of these results are doubtful; see the notes after them.", "structure": {"cell": {"a": 5.178, "b": 6.561, "c": 7.709, "alpha": 78.57, "beta": 85.08, "gamma": 71.99}, "sites": [["Zn", "2i", 0.1784, 0.3437, 0.3701], ["V", "2i", 0.1622, 0.8409, 0.8529], ["P", "2i", 0.3066, 0.8078, 0.4251], ["P", "2i", 0.2763, 0.3125, 0.8737], ["O", "2i", 0.1403, 0.6495, 0.4329], ["O", "2i", 0.1538, 0.0381, 0.338], ["O", "2i", 0.0881, 0.547, 0.8233], ["O", "2i", 0.1109, 0.1528, 0.9187], ["O", "2i", 0.4832, 0.2887, 0.0041], ["O", "2i", 0.5792, 0.7311, 0.3152], ["O", "2i", 0.419, 0.7953, 0.6068]], "relaxed_in": "r²SCAN+U (U = 1 eV on V)", "starting_structure": "a calculated one from the Materials Project"}, "values": {"sites": {"Zn": {"Vzz_1e21_V_per_m2": 5.75, "asymmetry": 0.85, "isotope": "67Zn", "quadrupole_coupling_size_MHz": 17.0, "highest_NQR_line_MHz": 4.6}, "V": {"Vzz_1e21_V_per_m2": 1.85, "asymmetry": 0.77, "Vzz_axis": "at 88° to its shortest bond (to O)", "isotope": "51V", "quadrupole_coupling_size_MHz": 2.32, "highest_NQR_line_MHz": 0.465}, "P1": {"Vzz_1e21_V_per_m2": 4.99, "asymmetry": 0.28}, "P2": {"Vzz_1e21_V_per_m2": 7.15, "asymmetry": 0.37}, "O1": {"Vzz_1e21_V_per_m2": 9.83, "asymmetry": 0.75, "isotope": "17O", "quadrupole_coupling_size_MHz": 6.09, "highest_NQR_line_MHz": 1.68}, "O2": {"Vzz_1e21_V_per_m2": 9.58, "asymmetry": 0.45, "isotope": "17O", "quadrupole_coupling_size_MHz": 5.93, "highest_NQR_line_MHz": 1.71}, "O3": {"Vzz_1e21_V_per_m2": 9.63, "asymmetry": 0.67, "isotope": "17O", "quadrupole_coupling_size_MHz": 5.96, "highest_NQR_line_MHz": 1.67}, "O4": {"Vzz_1e21_V_per_m2": 8.98, "asymmetry": 0.64, "isotope": "17O", "quadrupole_coupling_size_MHz": 5.56, "highest_NQR_line_MHz": 1.56}, "O5": {"Vzz_1e21_V_per_m2": 9.31, "asymmetry": 0.25, "isotope": "17O", "quadrupole_coupling_size_MHz": 5.76, "highest_NQR_line_MHz": 1.71}, "O6": {"Vzz_1e21_V_per_m2": 14.2, "asymmetry": 0.26, "isotope": "17O", "quadrupole_coupling_size_MHz": 8.8, "highest_NQR_line_MHz": 2.61}, "O7": {"Vzz_1e21_V_per_m2": 9.35, "asymmetry": 0.74, "isotope": "17O", "quadrupole_coupling_size_MHz": 5.79, "highest_NQR_line_MHz": 1.6}}}, "ground_state": {"method": "r²SCAN+U", "program": "dft", "energy_above_hull_meV_per_atom": 21, "magnetic_order": "antiferromagnetic"}, "notes_on_the_results": {"notes": ["By Löwdin's projections, V's d orbitals hold 3.51 electrons, and dxy + dx²−y² − (dxz + dyz)/2 − dz² is −0.01, with z along the axis of Vzz. These counts move charge from anions to cations, so they compare only between sites with like neighbours, and to about 0.03 electron. A positive imbalance makes Vzz more positive, but uneven p orbitals, which aren't counted, often outweigh it.", "Where the asymmetry is near 1, Vzz's sign and axis say little.", "The remaining notes are on the crystal's structure and ground state.", "The crystal's relaxation moved far from the starting structure.", "Another structure of this formula, one from the Materials Project in space group P2_1/c, lies 8 meV per atom below the crystal."]}, "run_times": {"this_property": ["r²SCAN+U single point with electric field gradients (22 atoms, 168 k-points, spin-polarised): 52 s on 16 vCPUs (AMD EPYC).", "r²SCAN+U single point (22 atoms, 168 k-points, spin-polarised): 58 s on 16 vCPUs (AMD EPYC).", "Together these used 29 vCPU-minutes."]}}